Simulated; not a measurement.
{"material": "amorphous SiO₂/largely crystalline HfO₂ with an oxide layer of Be, at 3.6×10¹⁴ cations/cm²", "family": "thinner and thicker dipole layers between amorphous silica and largely crystalline hafnia", "design": {"dopant": "Be", "codopant": null, "share": 50, "cations": 4}, "added_cations_1e14_per_cm2": {"Be": 3.63}, "method": "Learned potentials made this structure. NEP89 quenched the two films, and PET-MAD relaxed them, and then, with every mass set to 25 u, melted the middle of the stack at 5000 K, held it at 3200 K for 4.5 ps, cooled it to 1400 K in 9 ps and then to 100 K, and relaxed it. r²SCAN at 500 eV (PAW, Γ point, dipole correction) then relaxed it for up to 12 steps, towards 0.12 eV/Å. Atoms tagged 0 stayed where the potentials put them, and those tagged 2 moved as one body. The undoped stacks' and crystalline oxides' values were calculated beforehand in the DFT code, with the same PAW files. A threshold shift is the vacuum step of a blank, which is the same stack with a layer of HfO₂, less this stack's. The blank's layer has as many cations as this one. What HSE06 adds to the blank is taken from a blank with eight. No cell was tested for whether bonds still join the silica to the hafnia.", "check_against_measurements": "At this dose the method failed its check. With La, Al and Y, mean shifts from the blank were 0.165 V off, where predicting no shift gives 0.166, though the three came out in the measured order. From the stack with no layer, which wasn't the check's zero, they were 0.05 V off. The measured values were interpolated or scaled from other doses, and the other elements and quantities are unchecked at this one. No measured shift was compared for Be.", "limits": "There is no silicon channel, gate metal or fixed charge, and the layer was put at the interface by hand. The potentials have no explicit long-range electrostatics. PET-MAD's energies favour large dipoles more than r²SCAN's do, so it probably exaggerates differences between layers. The slab's free faces can set its gap. The melt's height is fixed by an assumed volume for each oxide, which the added thickness mostly repeats.", "note": "This is one small glass. Its step scatters from glass to glass by 0.6 to 1.2 V, depending on the layer, so only the mean of many is a prediction. A state's shares are as the DFT code divides it among the atoms, and another division would give other shares.", "zero_of_the_shifts": "The blank only adds HfO₂ to HfO₂, which should shift nothing, yet its vacuum step lies 0.21 ± 0.05 V from that of the stack with no layer, for an unknown cause. So the zero of these shifts is unsure by about that much, and those from the blank were mostly more negative than the measured ones.", "threshold_shift_of_all_cells_V": {"mean": 0.007, "standard_error": 0.064, "cells": 128, "mean_from_the_stack_with_no_layer": 0.22}, "r2SCAN": {"vacuum_step_hafnia_less_silica_eV": -0.897, "slab_gap_eV": 4.188, "highest_filled_state_shares": {"O": 0.95, "Si": 0.0, "Hf": 0.05, "Be": 0.0}, "lowest_empty_state_shares": {"O": 0.37, "Si": 0.0, "Hf": 0.62, "Be": 0.0}, "threshold_shift_V": -0.514, "largest_force_left_eV_per_angstrom": 0.112, "dopants": {"Be": {"effective_coordination_number": 3.37, "oxygen_bond_angstrom": 1.589, "share_of_its_oxygens_on_Si": 0.31, "share_of_its_oxygens_on_Hf": 0.85}}, "Si_O_Si_bridges": 41, "oxygens_on_one_Si": 14, "O_O_bonds": 0}, "structure_from_the_learned_potentials": {"cell_angstrom": [10.5, 10.5, 27.0], "elements": "O Si O Si O O Si Si O Si O Si O O O O Si O O O O Si Si O O O Si O O O O O Si O O O O Si O O O O Si O O Si Si Si O O O Si O O Si O O O O O O Si Si O O O O O Si Si Si Si O Hf O O Hf O O O Hf Hf O O O Hf O Hf O Hf O O Hf O O O O Hf O O O O O Hf Hf O O Hf Hf O O Hf Hf O Hf O O Hf O O O O O O O O Hf O Hf O Hf O O O O O O Hf O O O Hf Hf Hf O Be O Be Be Be O O", "tags": "00111000011111000101011110011001010101110110101111110011011000000000001111222222211212111121222212111111212122222222212111122221112212121111211111111111", "positions_angstrom": [[10.264, 2.8, 5.349], [2.263, 7.018, 6.894], [5.097, 5.072, 11.992], [7.79, 0.101, 12.097], [1.085, 8.266, 10.359], [3.798, 2.827, 8.139], [10.419, 5.594, 7.389], [8.931, 3.667, 5.858], [3.517, 6.931, 5.891], [4.391, 8.847, 11.729], [4.702, 1.067, 9.97], [4.346, 2.611, 9.683], [0.549, 2.605, 11.868], [5.505, 9.127, 10.613], [2.628, 7.058, 8.474], [5.298, 7.05, 7.715], [6.586, 6.3, 8.307], [8.575, 9.194, 12.33], [7.691, 7.498, 8.372], [9.089, 6.65, 10.499], [1.378, 5.684, 6.711], [8.816, 8.198, 13.625], [5.978, 0.322, 14.734], [9.28, 2.387, 9.849], [2.853, 4.568, 13.571], [4.754, 1.205, 6.197], [3.985, 2.627, 6.534], [7.221, 0.362, 10.575], [3.522, 10.093, 12.18], [5.816, 10.239, 8.168], [1.142, 0.468, 5.98], [4.475, 10.136, 14.646], [9.658, 3.0, 8.42], [5.908, 1.86, 15.175], [2.437, 2.69, 5.986], [8.094, 2.27, 16.747], [10.167, 6.987, 8.166], [8.861, 5.727, 11.775], [5.728, 3.422, 10.001], [6.644, 0.225, 13.255], [7.506, 3.908, 5.072], [2.12, 5.813, 10.912], [5.857, 10.464, 9.777], [3.308, 9.922, 7.29], [0.305, 0.339, 10.734], [5.055, 7.336, 6.127], [0.339, 9.578, 9.765], [9.057, 7.562, 9.182], [6.246, 5.926, 9.811], [8.853, 1.314, 12.244], [9.318, 9.111, 9.483], [6.173, 4.718, 10.872], [1.452, 8.335, 6.386], [1.031, 9.946, 8.386], [2.226, 7.168, 10.037], [3.255, 2.994, 10.804], [5.306, 8.948, 5.904], [3.513, 7.733, 10.898], [10.064, 4.893, 12.417], [5.923, 6.235, 5.262], [10.247, 4.506, 8.572], [1.723, 9.815, 6.964], [6.281, 4.722, 5.833], [6.855, 5.044, 7.322], [4.933, 3.802, 5.905], [8.547, 2.899, 7.241], [9.44, 5.187, 6.168], [0.447, 2.175, 7.834], [0.943, 2.064, 6.265], [4.836, 10.209, 6.862], [6.964, 2.963, 15.78], [9.985, 1.681, 11.144], [4.809, 7.879, 12.981], [2.117, 1.031, 17.796], [0.512, 6.415, 21.865], [0.506, 8.856, 21.926], [9.261, 2.468, 21.504], [2.257, 6.464, 19.906], [4.007, 6.413, 21.863], [2.258, 1.216, 19.922], [2.257, 7.71, 21.495], [0.83, 3.849, 16.656], [2.121, 5.332, 16.174], [9.258, 9.189, 20.113], [2.595, 8.153, 16.422], [5.76, 2.468, 21.504], [0.597, 5.205, 18.27], [4.174, 7.934, 15.11], [7.487, 5.379, 18.271], [0.579, 9.052, 16.042], [5.755, 6.468, 19.905], [2.781, 1.561, 13.794], [0.51, 5.051, 20.388], [2.258, 3.934, 20.107], [7.509, 8.856, 21.928], [0.509, 3.613, 21.922], [7.53, 10.409, 18.382], [9.258, 7.712, 21.496], [0.382, 3.209, 14.8], [9.664, 5.242, 16.082], [3.913, 5.465, 18.251], [3.984, 10.466, 18.181], [1.738, 0.239, 15.878], [9.129, 6.437, 17.742], [4.008, 10.303, 20.404], [9.311, 10.034, 16.298], [9.261, 6.464, 19.909], [2.307, 3.003, 12.495], [7.51, 10.304, 20.406], [5.76, 3.939, 20.109], [7.51, 1.171, 21.881], [2.259, 2.466, 21.504], [0.508, 10.303, 20.405], [9.262, 3.934, 20.105], [7.512, 5.05, 20.386], [0.512, 1.169, 21.881], [4.007, 8.855, 21.924], [5.642, 5.781, 17.355], [4.01, 1.169, 21.88], [7.75, 3.567, 14.485], [4.58, 6.021, 15.49], [7.98, 7.893, 17.219], [0.345, 2.278, 17.819], [5.76, 9.193, 20.117], [7.512, 3.613, 21.919], [5.759, 1.22, 19.922], [5.758, 7.711, 21.495], [2.746, 6.957, 14.094], [5.768, 9.601, 17.826], [6.072, 4.059, 16.516], [4.008, 5.05, 20.387], [2.258, 9.189, 20.113], [5.219, 7.878, 17.057], [9.259, 1.215, 19.923], [0.57, 10.308, 18.241], [7.507, 6.416, 21.859], [7.688, 8.431, 14.695], [9.195, 0.962, 17.735], [0.345, 7.627, 17.454], [6.58, 10.075, 16.053], [4.008, 3.612, 21.92], [9.452, 4.425, 14.266], [3.511, 6.146, 12.388], [2.149, 6.588, 17.734], [8.534, 6.654, 13.095], [2.225, 1.589, 15.243], [2.502, 2.531, 16.466], [7.988, 9.018, 16.076], [3.534, 0.245, 13.511], [3.059, 5.518, 14.93], [7.664, 4.651, 11.506], [10.301, 8.361, 14.333]]}, "structure_after_r2SCAN": {"cell_angstrom": [10.5, 10.5, 27.0], "elements": "O Si O Si O O Si Si O Si O Si O O O O Si O O O O Si Si O O O Si O O O O O Si O O O O Si O O O O Si O O Si Si Si O O O Si O O Si O O O O O O Si Si O O O O O Si Si Si Si O Hf O O Hf O O O Hf Hf O O O Hf O Hf O Hf O O Hf O O O O Hf O O O O O Hf Hf O O Hf Hf O O Hf Hf O Hf O O Hf O O O O O O O O Hf O Hf O Hf O O O O O O Hf O O O Hf Hf Hf O Be O Be Be Be O O", "tags": "00111000011111000101011110011001010101110110101111110011011000000000001111222222211212111121222212111111212122222222212111122221112212121111211111111111", "positions_angstrom": [[10.264, 2.8, 5.349], [2.263, 7.018, 6.894], [5.081, 5.136, 12.018], [7.602, 0.171, 12.072], [1.058, 8.273, 10.354], [3.798, 2.827, 8.139], [10.419, 5.594, 7.389], [8.931, 3.667, 5.858], [3.517, 6.931, 5.891], [4.237, 8.924, 11.695], [4.595, 1.079, 9.939], [4.28, 2.634, 9.693], [0.346, 2.715, 11.744], [5.416, 9.208, 10.652], [2.628, 7.058, 8.474], [5.298, 7.05, 7.715], [6.586, 6.3, 8.307], [8.31, 9.231, 12.28], [7.691, 7.498, 8.372], [9.09, 6.682, 10.476], [1.378, 5.684, 6.711], [8.502, 8.233, 13.574], [5.61, 0.435, 14.588], [9.172, 2.337, 9.786], [2.702, 4.665, 13.535], [4.754, 1.205, 6.197], [3.985, 2.627, 6.534], [7.129, 0.449, 10.528], [3.262, 10.126, 12.038], [5.816, 10.239, 8.168], [1.142, 0.468, 5.98], [4.102, 10.266, 14.474], [9.658, 3.0, 8.42], [5.472, 1.967, 15.022], [2.437, 2.69, 5.986], [7.635, 2.392, 16.597], [10.167, 6.987, 8.166], [8.806, 5.784, 11.744], [5.656, 3.425, 10.063], [6.394, 0.342, 13.166], [7.506, 3.908, 5.072], [2.094, 5.809, 10.911], [5.773, 10.507, 9.764], [3.308, 9.922, 7.29], [0.227, 0.349, 10.75], [5.055, 7.336, 6.127], [0.322, 9.598, 9.764], [9.058, 7.589, 9.162], [6.237, 5.917, 9.805], [8.73, 1.328, 12.24], [9.307, 9.137, 9.449], [6.135, 4.733, 10.893], [1.452, 8.335, 6.386], [1.031, 9.946, 8.386], [2.187, 7.161, 10.027], [3.143, 3.037, 10.758], [5.306, 8.948, 5.904], [3.484, 7.735, 10.849], [9.997, 5.025, 12.481], [5.923, 6.235, 5.262], [10.247, 4.506, 8.572], [1.723, 9.815, 6.964], [6.281, 4.722, 5.833], [6.855, 5.044, 7.322], [4.933, 3.802, 5.905], [8.547, 2.899, 7.241], [9.44, 5.187, 6.168], [0.447, 2.175, 7.834], [0.943, 2.064, 6.265], [4.836, 10.209, 6.862], [6.49, 3.092, 15.655], [9.846, 1.671, 11.114], [4.632, 7.994, 12.982], [1.714, 1.176, 17.633], [0.074, 6.57, 21.71], [0.068, 9.011, 21.772], [8.823, 2.623, 21.349], [1.819, 6.619, 19.751], [3.569, 6.568, 21.708], [1.82, 1.371, 19.767], [1.819, 7.865, 21.34], [0.439, 3.971, 16.517], [1.717, 5.47, 16.019], [8.82, 9.344, 19.958], [2.174, 8.285, 16.303], [5.322, 2.623, 21.349], [0.174, 5.335, 18.121], [3.796, 8.094, 15.042], [7.069, 5.503, 18.119], [0.171, 9.218, 15.987], [5.317, 6.623, 19.75], [2.424, 1.689, 13.617], [0.072, 5.206, 20.233], [1.82, 4.089, 19.952], [7.071, 9.012, 21.773], [0.071, 3.768, 21.768], [7.105, 10.573, 18.229], [8.82, 7.867, 21.342], [-0.089, 3.246, 14.729], [9.248, 5.355, 15.953], [3.47, 5.593, 18.112], [3.562, 10.614, 18.024], [1.356, 0.376, 15.715], [8.704, 6.575, 17.601], [3.57, 10.458, 20.249], [8.872, 10.176, 16.156], [8.823, 6.619, 19.754], [2.077, 3.206, 12.361], [7.072, 10.459, 20.252], [5.322, 4.094, 19.954], [7.072, 1.326, 21.726], [1.821, 2.621, 21.35], [0.07, 10.458, 20.25], [8.824, 4.089, 19.95], [7.074, 5.206, 20.231], [0.074, 1.324, 21.726], [3.568, 9.01, 21.77], [5.212, 5.893, 17.244], [3.572, 1.324, 21.725], [7.257, 3.741, 14.377], [4.24, 6.167, 15.378], [7.549, 8.039, 17.13], [-0.068, 2.407, 17.675], [5.322, 9.348, 19.962], [7.074, 3.768, 21.764], [5.321, 1.375, 19.767], [5.32, 7.866, 21.34], [2.467, 7.081, 13.957], [5.351, 9.751, 17.699], [5.573, 4.126, 16.447], [3.57, 5.205, 20.233], [1.819, 9.344, 19.958], [4.786, 8.016, 16.983], [8.821, 1.37, 19.768], [0.161, 10.438, 18.064], [7.069, 6.571, 21.704], [7.338, 8.443, 14.606], [8.76, 1.112, 17.575], [-0.082, 7.76, 17.349], [6.171, 10.155, 15.898], [3.57, 3.766, 21.766], [9.024, 4.502, 14.185], [3.481, 6.218, 12.399], [1.716, 6.716, 17.59], [8.286, 6.69, 13.012], [1.844, 1.713, 15.073], [2.104, 2.669, 16.306], [7.582, 9.123, 15.958], [3.175, 0.366, 13.328], [2.722, 5.66, 14.831], [7.656, 4.644, 11.479], [9.962, 8.436, 14.295]]}, "run_times": ["melt and quench of 2 cells with the learned potential PET-MAD, 64 runs (152 atoms): 2,042 to 4,110 s each on 4 vCPUs (AMD EPYC, Intel Xeon).", "r²SCAN relaxation, 128 runs (152 atoms): 95 to 919 s each on 16 vCPUs (AMD EPYC, Intel Xeon).", "HSE06 single point, 4 runs (152 atoms): 384 to 696 s each on 16 vCPUs (AMD EPYC, Intel Xeon)."]}